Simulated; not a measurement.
{"formula": "C13H18N4O3S", "space_group": "P-1", "property": "refractive index and optical absorption", "method": {"name": "r²SCAN+rVV10 by independent particles, moved to HSE06's gap, without excitons, local fields, phonons or spin–orbit coupling", "program": "dft", "known_error": "In our tests on three crystals of molecules or rare-gas atoms the refractive index was 6 to 9% too high, partly because their relaxed cells are denser than the measured ones."}, "notes": ["Local fields, which are strong in a molecule or a molecular ion, would lower the index most along its bonds, and can halve the birefringence, though they hardly changed a carbonate's.", "The onsets rest on HSE06's gap, which is too narrow in such crystals, and leave out excitons, which lower a real edge and so take back much of that error, or reverse it. In our two tests, that gap lay 0.3 and 0.4 eV above the measured edge of absorption.", "Coordinates of k are in the reciprocal axes of the conventional cell.", "The remaining notes are on the crystal's structure and ground state.", "In a crystal of molecules, the gap in r²SCAN+rVV10 was typically 35 to 45% narrower than by G₀W₀ in our tests."], "values": {"refractive_index_at_long_wavelengths": 1.81, "electronic_permittivity": 3.27, "refractive_index_at_589_nm": 1.89, "refractive_index_at_589_nm_by_polarisation": {"at 34° from b": 1.55, "at 21° from c": 1.9, "at 25° from a": 2.18}, "birefringence_at_long_wavelengths": 0.489, "birefringence_at_589_nm": 0.632, "abbe_number": 10, "onset_of_direct_absorption_at_1_per_μm_eV": 3.36, "onset_above_band_gap_eV": 0.01, "onset_of_direct_absorption_at_10_per_μm_eV": 3.4, "direct_absorption_at_589_nm_per_μm": 0, "efficiency_of_an_ideal_solar_cell_0.5_μm_thick_by_direct_absorption_percent": 1.8}, "structure": {"cell": {"a": 7.754, "b": 8.027, "c": 12.025, "alpha": 81.36, "beta": 74.3, "gamma": 82.77}, "sites": [["C", "2i", 0.0252, 0.3897, 0.2103], ["C", "2i", 0.0378, 0.1496, 0.8594], ["C", "2i", 0.1364, 0.6961, 0.7732], ["C", "2i", 0.1948, 0.2141, 0.8855], ["C", "2i", 0.2093, 0.6874, 0.8689], ["C", "2i", 0.2206, 0.7899, 0.6688], ["C", "2i", 0.3125, 0.9717, 0.3631], ["C", "2i", 0.3211, 0.4843, 0.3672], ["C", "2i", 0.327, 0.0712, 0.1541], ["C", "2i", 0.3602, 0.7665, 0.8616], ["C", "2i", 0.3717, 0.87, 0.6601], ["C", "2i", 0.4475, 0.8596, 0.756], ["C", "2i", 0.4503, 0.3539, 0.7771], ["H", "2i", -0.0103, 0.4169, 0.386], ["H", "2i", 0.0388, 0.748, 0.1819], ["H", "2i", 0.0526, 0.9012, 0.0596], ["H", "2i", 0.0839, 0.0502, 0.8027], ["H", "2i", 0.1468, 0.6144, 0.95], ["H", "2i", 0.1544, 0.3083, 0.9466], ["H", "2i", 0.1658, 0.8035, 0.5935], ["H", "2i", 0.1873, 0.0431, 0.1855], ["H", "2i", 0.2035, 0.91, 0.3498], ["H", "2i", 0.2822, 0.5324, 0.2024], ["H", "2i", 0.2562, 0.0573, 0.4296], ["H", "2i", 0.2813, 0.1116, 0.9187], ["H", "2i", 0.3296, 0.1972, 0.1055], ["H", "2i", 0.4049, 0.8739, 0.3955], ["H", "2i", 0.399, 0.9786, 0.0955], ["H", "2i", 0.4116, 0.754, 0.9379], ["H", "2i", 0.432, 0.9423, 0.5786], ["H", "2i", 0.4523, 0.4391, 0.607], ["O", "2i", 0.1171, 0.4468, 0.1146], ["O", "2i", 0.2988, 0.2941, 0.7753], ["O", "2i", 0.4843, 0.6634, 0.1401], ["N", "2i", 0.0812, 0.3988, 0.3088], ["N", "2i", 0.2309, 0.4858, 0.2877], ["N", "2i", 0.4016, 0.0636, 0.2534], ["N", "2i", 0.477, 0.5634, 0.3317], ["S", "2i", 0.2526, 0.3938, 0.506]], "relaxed_in": "r²SCAN+rVV10", "starting_structure": "a measured one from the Crystallography Open Database"}, "ground_state": {"method": "r²SCAN+rVV10", "program": "dft", "energy_above_hull_meV_per_atom": 192, "magnetic_order": "none"}, "notes_on_the_results": {"notes": ["Every transition is moved up by 0.72 eV, which makes the least direct gap 3.36 eV, as in HSE06. That is also its band gap, to within 0.02 eV.", "The transition across r²SCAN+rVV10's least direct gap, at a point near k = (0.53, 0.12, 0.43), is weak: its Kane energy 2|p|²/m is 0.86 eV, as a mean over polarisations. The first transition at that point whose mean Kane energy is 1 eV or more lies 2.26 eV higher. But absorption is strong just above that gap, so the transition across the least direct gap doesn't describe the edge.", "Some polarisation reaches 1 per μm at 3.36 eV, and at 4.24 eV all of them do, a spread of 0.88 eV. The first polarisation lies at 26° from a and the last at 40° from b, 83° apart. In between, the strongest absorption falls back to 0.04 per μm, at 3.85 eV.", "Up to 10 eV, the mean ε₂, smoothed by 0.1 eV, has 6 peaks, of which the lowest in energy and the most prominent are 4.7 at 3.6 eV, 2.1 at 4.1 eV, 1.9 at 5.2 eV and 2.3 at 6.1 eV."]}, "run_times": {"this_property": ["HSE06 single point with band energies (78 atoms, 12 k-points, bands at 8 k-points): 69 s on 32 vCPUs (Intel Xeon).", "r²SCAN+rVV10 single point with independent-particle optics (78 atoms, 32 k-points, 8-point k-mesh for the optics, 293 bands, k·p interpolation between the k-points): 77 s on 16 vCPUs (Intel Xeon).", "r²SCAN+rVV10 single point with independent-particle optics (78 atoms, 32 k-points, 1 k-point for the optics, 106 empty bands): 74 s on 16 vCPUs (Intel Xeon).", "Together these used 77 vCPU-minutes."]}}